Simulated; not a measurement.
{"property": "binding energies and charge levels of a defect pair", "host": "β-Ga₂O₃", "formula": "Ga2O3", "space_group": "C2/m", "defect": "In on a site of Ga next to Si on a site of Ga", "symbol": "In_Ga–Si_Ga", "method": "The defects' values and the gaps are calculated by DFT, and not measured. The main ones are the hybrid HSE06's, with PBE0's and r²SCAN's beside them where those were obtained. The program is the DFT code, a plane-wave PAW code, at 420 eV, with one mean-value k-point in each supercell. In every functional the cell is held at r²SCAN's lattice, and the host's sites and the distances between them are r²SCAN's. At each charge r²SCAN relaxed many starts in the small cell (sites, bonds made or broken, spins and random moves), and the best of those in the main cell. HSE06 then relaxed the best few at the charges that might be stable, with further starts where a carrier might settle on one atom. PBE0, whose gap is wider, relaxed HSE06's lowest states again. Charged cells have Kumagai and Oba's correction (Phys. Rev. B 89, 195205), by our own code, with the static permittivity. Band edges are the perfect crystal's in the same functional, a hybrid's from a coarse mesh plus r²SCAN's change to a fine one, and they aren't shifted to the measured gap. As a check of the size, r²SCAN's lowest structures were relaxed again in the large cell. There is no spin–orbit coupling, dispersion term or vibrational energy. Each run's spin is collinear and fixed. Open shells with no net spin were tried only on dangling bonds in a covalent crystal, or where some moments had turned over by themselves. Holes on separate anions were mostly tried only with parallel spins, so their net spin is undecided.", "known_error": "Against 60 measured levels of pairs, most of them in Si and none a deep one in an oxide, this method's HSE06 missed by 0.09 eV on average and by at most 0.42, so close levels or spins may be in the wrong order, and 14 of the 60 came out metastable or at or beyond a band's edge. Against 18 measured binding energies HSE06 missed by 0.21 eV on average and by at most 0.74, nearly always binding too strongly. Other functionals' values weren't checked against measurements. Levels in wide-gap oxides and nitrides are probably less sure, since they move with the share of exact exchange. The large cell moved about 95% of r²SCAN's levels and bindings by 0.09 eV or less, though it tends to move a layered host's further. Searching 61 defects again, with three times the random moves, found a lower state in HSE06 for 5 of them, by 0.2 to 0.5 eV, and at 7 of 183 stable charges.", "definitions": "The two parts are nearest neighbours of their kinds of site, and an interstitial lies beside its partner or on an atom beside it. A binding energy is the separate parts' energy less the pair's, so it's positive where they attract. At a fixed charge the parts share it in the cheapest way that their counted states allow, which may leave a hole (h⁺) or an electron (e⁻) to the crystal. At a given Fermi level each has its own stable charge, and electrons come and go at that level. A neutral defect is the lowest of its neutral state and its charged ones with their carriers given to the crystal, at the band's edge or self-trapped. Each charge has the lowest sites, shape and spin that were found for it, so a level may join states on unlike sites. Levels are thermodynamic. Stable charges, structures and unlabelled values are HSE06's. A level at or just beyond an edge is of a localised state, and may lie inside the real gap, above all where HSE06's is too narrow. Another functional's values are for the same charges, from its own valence band, and may lie outside its own gap. They're left out where no such state was obtained in it, or its lowest isn't counted. A state isn't counted if a carrier has over 30% of its weight spread on the far half of the atoms, so shallow, hydrogen-like levels are missing, and such a donor or acceptor shows as charged across the gap. Nor is one in which the host breaks down at an extreme charge, by joining its anions with more holes than the parts bring or by further atoms leaving their sites, though most that have a milder charge's shape do count, as do most pairs with v_O at +2. Such states weren't searched in full. A state's energy is its cell's less the perfect cell's, with its electrons exchanged at the valence band's top and no reservoir for its atoms. Its nearest atoms are in Å from its middle. An atom's moment is the spin in its share of the cell, which can be a neighbour's dangling bond's. A small v is a vacancy.", "band_gap_eV": {"HSE06": 4.18, "PBE0": 4.9, "r2SCAN": 3.03}, "binding_energies": {"at_fixed_charge": [{"reaction": "In_Ga(0) + Si_Ga(+1) → In_Ga–Si_Ga(+1)", "binding_eV": {"HSE06": 0.08, "PBE0": 0.08, "r2SCAN": 0.08, "r2SCAN_in_the_large_cell": 0.08}}], "by_fermi_level_in_HSE06": [{"fermi_level": "the host's own trapped hole's", "reaction": "In_Ga(0) + Si_Ga(+1) → In_Ga–Si_Ga(+1)", "binding_eV": {"HSE06": 0.08}}, {"fermi_level": "mid-gap", "reaction": "In_Ga(0) + Si_Ga(+1) → In_Ga–Si_Ga(+1)", "binding_eV": {"HSE06": 0.08}}, {"fermi_level": "the conduction band's bottom", "reaction": "In_Ga(0) + Si_Ga(+1) → In_Ga–Si_Ga(+1)", "binding_eV": {"HSE06": 0.08}}], "between_neutral_defects_in_HSE06": {"binding_eV": {"HSE06": 0.08}, "with_their_carriers_in_the_crystal": ["In_Ga–Si_Ga(+1)", "Si_Ga(+1)"]}, "further_apart_in_r2SCAN": {"charge": 1, "about": "Some pairings beyond nearest neighbours, on the nearest pair's kinds of site, each relaxed once at its spin, with no search. A negative energy means that it's bound more strongly.", "pairings": [{"sites_apart_Å": 4.47, "energy_above_the_nearest_pair_eV": {"r2SCAN": 0.07}}]}}, "stable_charges_in_HSE06": [1], "charge_transition_levels": [], "parts_alone": {"In_Ga": {"stable_charges_in_HSE06": [0], "charge_transition_levels": []}, "Si_Ga": {"stable_charges_in_HSE06": [1], "charge_transition_levels": []}}, "states": [{"method": "HSE06", "charge": 1, "stable_for_fermi_levels_eV": [0.0, 4.18], "net_spin_μB": 0, "structure": "One In lies on a 6-fold site of Ga, with 6 O at 2.07 to 2.18 Å. One Si lies on a 4-fold site of Ga, with 4 O at 1.64 to 1.65 Å. Those two atoms are 3.38 Å apart.", "energy_eV": {"HSE06": 1324.485}, "of_which_Kumagai_Oba_correction_eV": 0.176, "nearest_atoms": ["In 1.47 -0.77 0.32", "Si -1.47 0.77 -0.32", "O -0.64 -0.63 -0.07", "O -1.87 0.76 -1.91", "O -0.55 2.10 -0.04", "O -2.67 0.77 0.83", "O 1.83 -2.42 -0.88", "O 1.87 0.89 -0.89", "O 3.48 -0.77 1.08", "O 1.32 -2.37 1.78", "O 1.33 0.84 1.78"], "next_state_found": {"method": "HSE06", "higher_by_eV": {"HSE06": 0.05}, "net_spin_μB": 0, "structure": "One In lies on a 6-fold site of Ga, with 6 O at 2.07 to 2.28 Å. One Si lies on a 4-fold site of Ga, with 4 O at 1.64 to 1.65 Å. Those two atoms are 3.47 Å apart."}}], "search": {"charges_tried": [-1, 0, 1], "r2SCAN_relaxations_in_the_small_cell": 200, "r2SCAN_relaxations_in_the_main_cell": 5, "HSE06_relaxations": 2}, "host_crystal": {"lattice": "relaxed in r²SCAN", "primitive_cell_Å": ["0.0000 3.0389 0.0000", "-1.3883 0.0000 5.6397", "6.1273 -1.5195 0.0024"], "atoms_Å": ["Ga 0.7000 0.0000 1.6630", "Ga 4.0390 1.5195 3.9792", "Ga 3.9246 0.0000 1.0480", "Ga 0.8144 1.5195 4.5941", "O 1.1667 0.0000 3.4363", "O 3.5723 1.5195 2.2059", "O 2.0360 0.0000 0.3591", "O 2.7030 1.5195 5.2830", "O 5.0319 0.0000 4.2674", "O -0.2929 1.5195 1.3748"], "static_permittivity_in_r2SCAN_xx_yy_zz": [10.2, 10.4, 12.2], "supercells": {"small": {"atoms": 80, "nearest_image_Å": 9.5}, "main": {"atoms": 170, "nearest_image_Å": 12.6, "matrix": [[-2, -2, -1], [-4, 1, 0], [1, -1, -2]], "k_point": [0.23, -0.188, -0.083]}, "large": {"atoms": 340, "nearest_image_Å": 16.3}}}, "notes_on_the_results": {"notes_with_values_in_HSE06_unless_they_name_another_method": ["In HSE06 the host traps a hole by itself, 0.24 eV from the band's edge, so a further one that a defect holds no more than 0.05 eV deeper isn't counted."]}, "run_times": ["search of many r²SCAN relaxations, four at a time, in the small cell, 6 runs (80 atoms): 773 to 1,259 s each on 16 vCPUs (AMD EPYC).", "r²SCAN relaxation, in the main cell, 7 runs: 52 to 149 s each on 8 vCPUs (AMD EPYC, Intel Xeon).", "HSE06 band edges, in the primitive cell (10 atoms): 16 s on 32 vCPUs (AMD EPYC).", "r²SCAN band edges, in the primitive cell, 2 runs (10 atoms): 4 to 44 s each on 32 vCPUs (AMD EPYC).", "HSE06 relaxation, in the main cell, 3 runs: 7 s each on one H100.", "r²SCAN relaxation, in the large cell: 58 s on 32 vCPUs (AMD EPYC).", "r²SCAN relaxation, in the large cell: 6 s on one H100.", "PBE0 relaxation, in the main cell, 2 runs: 6 to 7 s each on one H100.", "PBE0 band edges, in the primitive cell (10 atoms): 13 s on 32 vCPUs (AMD EPYC)."]}